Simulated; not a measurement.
{"formula": "BiCo3O8", "space_group": "C2/m", "property": "magnetic ground state among collinear orders", "method": {"name": "r²SCAN+U (U = 2.3 eV on Co)", "program": "dft", "known_error": "On oxides and halides with a U in our tests, it told rightly whether a magnet has a net moment or is an antiferromagnet in 158 of 184, missed measured ordered moments by 0.3 μB on average, and gave an order to 10 of 11 that really have none. Its competing phases and elements may have used any of our builds. Put on one zero, their energies agreed within 0.13 meV per atom in nine of ten, but about one magnetic run in fifty ended in another state."}, "notes": ["The moments are spins alone, and a site's is that within a sphere whose radius is about 0.4 of its atom's shortest bond.", "A label such as Co2 counts that element's sites, in the structure's order.", "The values with spin–orbit coupling rest on a further run, with no atom moved and the spins started along c. All the others leave it out.", "In our tests on oxides, the gap in r²SCAN with a U missed measured ones by 0.5 eV on average, and was about as often too wide as too narrow.", "With a U, an order of the d orbitals can distort a crystal far more than it really does."], "caution": "Some of these results are doubtful; see the notes after them.", "structure": {"cell": {"a": 9.623, "b": 5.602, "c": 6.133, "beta": 122.1}, "sites": [["Bi", "2a", 0, 0, 0], ["Co", "2c", 0, 0, 0.5], ["Co", "4f", 0.25, 0.25, 0.5], ["O", "4i", 0.2338, 0, 0.684], ["O", "4i", 0.2571, 0, 0.2944], ["O", "8j", 0.0216, 0.2352, 0.2955]], "relaxed_in": "r²SCAN+U (U = 2.3 eV on Co)", "starting_structure": "a calculated one from the Materials Project"}, "values": {"magnetic_order": "antiferromagnetic", "kind_of_order_is_decided_in_this_method": true, "net_moment_μB_per_formula_unit": 0.0, "site_moments_μB": {"Co2": [1.04, -1.04]}, "with_spin_orbit": {"sizes_of_spin_moments_μB": {"Co": {"from": 0.0, "to": 1.04}}}, "without_it_on_the_same_k_points": {"sizes_of_spin_moments_μB": {"Co": {"from": 0.0, "to": 1.04}}}, "list_of_orders": [{"order": "the ground state's order (spins opposed in all of the Co2–Co2 pairs at 2.80 Å, none at 4.81 Å and all at 5.42 Å)", "energy_meV_per_magnetic_atom": -3.9}, {"order": "spins opposed in all of the Co2–Co2 pairs at 2.80 Å, none at 4.81 Å and none at 5.42 Å", "energy_meV_per_magnetic_atom": -3.8}, {"order": "spins opposed in none of the Co2–Co2 pairs at 2.80 Å, all at 4.81 Å and all at 5.42 Å", "energy_meV_per_magnetic_atom": -2.9}, {"order": "spins opposed in none of the Co2–Co2 pairs at 2.80 Å, all at 4.81 Å and none at 5.42 Å", "energy_meV_per_magnetic_atom": -2.8}, {"order": "parallel spins", "energy_meV_per_magnetic_atom": 0}]}, "ground_state": {"method": "r²SCAN+U", "program": "dft", "energy_above_hull_meV_per_atom": 196}, "notes_on_the_results": {"notes": ["By their coarse meshes of k-points, the list's energies can be several meV off.", "The crystal's relaxation began in space group R-3m with 12 atoms in the primitive cell, and didn't keep that symmetry.", "Another structure of this formula, one from the Materials Project in space group P4_32_12, lies 14 meV per atom below the crystal.", "Spins are opposed in all of the Co2–Co2 pairs at 2.80 Å.", "This is the lowest state found from 15 collinear starts. The list's distances and energies, per magnetic atom, are from rougher runs with fewer k-points, on the structure relaxed from parallel spins. With the two compared states relaxed and with the full k-points, this state lies 4.1 meV per magnetic atom below parallel spins. The list leaves out further states, from −1.9 up. The atoms that count as magnetic here are 2/3 of the Co.", "The electrons with a U may settle in several states, and this is the lowest that a search found in this cell. The orbitals with a U have less symmetry than the starting structure, and the atoms were free to follow. A run that starts from free atoms' orbitals, with high parallel spins, ends instead in a metal with moments of 2.6 μB. That lies 278 meV per atom above the lowest state that a search of the orbitals finds, with both on a starting guess that a learned potential had relaxed and DFT hadn't."]}}